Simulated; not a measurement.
{"formula": "ZrMn4P2", "space_group": "P4_2/mnm", "property": "orbital make-up of the electronic states", "method": {"name": "r²SCAN, with Löwdin's projections of the states", "program": "our DFT code", "known_error": "In our tests on 61 crystals, our DFT code and VASP agreed within 0.05 eV on a centre and 1 point on a share nine times in ten, but another choice of orbitals often changes a share by 10 to 60% of itself, and typically moves a centre by 0.1 eV, or by 0.3 for an early metal's d and 0.7 for a metal's p."}, "notes": ["Our DFT code projects the states on free atoms' orbitals, made orthogonal by Löwdin's method, and our own script averages over energy, so counts and shares are approximate.", "A shell's centre is the mean energy of the middle 80% of its filled states, over all its element's atoms, and its marks are the means around their 10% and 90% points. Its count includes its share of the bonds, so a formally empty shell has one too.", "Energies are from the Fermi level, and states are counted down to −12 eV, or −17 for Zr 4d and P 3p. A shell may have gaps between its marks, so its centre is a mean and needn't be a level. Weight in a distant band can pull a mark far out, and the centre too.", "Densities of states are of both spins, and are converged to about 5%, except beside narrow peaks and in dips. Those at the Fermi level are averaged over about 0.1 eV, so beside a steep edge they take in its tail.", "The rest of the states lies in shells that aren't named, such as most elements' outer s, or in no orbital, as between the atoms. Most metals' empty p shells aren't projected on, so their neighbours' counts and shares take in part of that weight.", "The remaining notes are on the crystal's structure and ground state.", "r²SCAN can give a metal moments that are too large, or that the real one lacks, and can choose the wrong order."], "structure": {"cell": {"a": 7.019, "c": 3.748}, "sites": [["Zr", "2a", 0, 0, 0], ["Mn", "8i", 0.1564, 0.5899, 0], ["P", "4f", 0.2898, 0.2898, 0]], "relaxed_in": "r²SCAN", "starting_structure": "a calculated one, made by putting other elements into a structure from the Materials Project or the Crystallography Open Database and relaxing it with the learned potential PET-OMat"}, "values": {"filled_shells": {"Zr 4d": {"electrons_per_atom": 3.3, "centre_eV": -2.96, "lower_mark_eV": -7.8, "upper_mark_eV": -0.7}, "Mn 3d": {"electrons_per_atom": 5.8, "centre_eV": -2.64, "lower_mark_eV": -5.1, "upper_mark_eV": -0.8}, "P 3p": {"electrons_per_atom": 3.9, "centre_eV": -5.27, "lower_mark_eV": -7.0, "upper_mark_eV": -2.3}}, "states_at_the_fermi_level_per_eV_per_atom": 0.67, "mean_states_per_eV_per_atom_in_ranges_from_the_fermi_level": {"−1.5 to 0 eV": 0.63, "−0.3 to 0 eV": 0.58, "0 to 0.3 eV": 0.62, "0 to 1.5 eV": 0.87}, "shares_at_the_fermi_level_percent": {"Mn 3d": 77, "Zr 4d": 11, "P 3p": 3, "the rest": 8}, "states_at_the_fermi_level_per_eV_per_atom_of_its_element": {"Zr 4d": 0.54, "Mn 3d": 0.9, "P 3p": 0.081}}, "ground_state": {"method": "r²SCAN", "program": "our DFT code", "energy_above_hull_meV_per_atom": 39, "magnetic_order": "antiferromagnetic"}, "notes_on_the_results": {"notes": ["Within 1.5 eV of the Fermi level the density of states, per eV and atom and averaged over about 0.1 eV, is highest (1.28) at +1.40 eV. Within 1.5 eV of the Fermi level it is lowest (0.48) at −0.55 eV."]}, "run_times": {"this_property": ["Our DFT code, r²SCAN single point with density of states (14 atoms, 250 k-points, 1,800-point k-mesh for the density of states, spin-polarised): 75 s on 16 vCPUs (AMD EPYC)."]}}